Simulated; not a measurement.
{"formula": "V3Te4", "space_group": "P6_3/m", "property": "relaxed structure and formation energy", "method": {"name": "r²SCAN+rVV10", "program": "dft"}, "notes": ["The values with spin–orbit coupling rest on a further run, with no atom moved and the spins started along c. All the others leave it out.", "The hull is built from a list of measured and predicted phases of these elements, in the same method. Most of those were relaxed by a learned potential and then loosely by DFT, which in a few left the potential's cell as it was.", "In our tests the cohesive energies of 22 transition metals missed by 0.4 eV per atom on average, and a compound carries its elements' errors in proportion.", "The states at the Fermi level are averaged over about 0.1 eV.", "A label such as Te1 counts that element's sites, in the structure's order.", "The formation energy is relative to bcc V and trigonal Te.", "r²SCAN+rVV10 can give a metal moments that are too large, or that the real one lacks, and can choose the wrong order.", "r²SCAN's large moments on V made several metals' volumes over 5% too large in our tests."], "caution": "Some of these results are doubtful; see the notes after them.", "values": {"formation_energy_eV_per_atom": -0.528, "energy_above_hull_meV_per_atom": 68, "cohesive_energy_eV_per_atom": 4.07, "band_gap_eV": 0.0, "states_at_fermi_level_per_eV_per_atom": 0.43, "unenhanced_sommerfeld_coefficient_mJ_per_K2_per_mol_of_atoms": 1.02, "density_g_per_cm3": 6.05, "volume_Å3_per_atom": 26.02, "magnetic_order": "antiferromagnetic", "kind_of_order_is_decided_in_this_method": false, "net_moment_μB_per_formula_unit": 0.0, "formation_energy_with_spin_orbit_eV_per_atom": -0.522, "band_gap_with_spin_orbit_eV": 0.0, "states_at_fermi_level_with_spin_orbit_per_eV_per_atom": 0.41, "dimensions_of_bonding": 3, "is_polar": false, "nearest_neighbours_Å": {"V–Te": 2.72}, "neighbours": {"V": "6 Te at 2.72 to 2.87 Å and 2 V at 3.30 Å [VTe₆ octahedron, angles 82 to 105°]", "Te1": "6 V at 2.82 Å", "Te2": "4 V (1 at 2.72, 2 at 2.73 and 1 at 2.87 Å)"}, "lowest_mixture_of_other_formulas": [{"formula": "VTe", "space_group": "P6_3/mmc", "share_of_atoms": 0.571, "formation_energy_eV_per_atom": -0.633, "structure_is_from": "the Materials Project"}, {"formula": "VTe2", "space_group": "Pa-3", "share_of_atoms": 0.429, "formation_energy_eV_per_atom": -0.547, "structure_is_by_analogy": true}], "energy_above_that_mixture_meV_per_atom": 68}, "measured": ["Measured on V3Te4 (C2/m): volume 22.29 Å³/atom (diffraction)."], "structure": {"cell": {"a": 10.398, "c": 3.891}, "sites": [["V", "6h", 0.4895, 0.1226, 0.25], ["Te", "2c", "1/3", "2/3", 0.25], ["Te", "6h", 0.3425, 0.2945, 0.25]], "relaxed_in": "r²SCAN+rVV10", "before_relaxation": {"source": "a guess, made by putting other elements into another crystal's structure, and relaxing or resizing it with learned potentials", "space_group": "P6_3/m", "cell": {"a": 10.541, "c": 3.838}, "sites": [["V", "6h", 0.4796, 0.1286, 0.25], ["Te", "2c", "1/3", "2/3", 0.25], ["Te", "6h", 0.3519, 0.3037, 0.25]]}}, "notes_on_the_results": {"notes": ["DFT reaches this structure both by itself and after a learned potential has taken the relaxation's first steps. No distortion of lower symmetry was looked for, except any that an order of spins or orbitals brings, so the crystal may be unstable against one.", "Through its 6 Te, V shares faces with 2 V, edges with 4 V, and corners with 8 V (V–Te–V 126 to 138°).", "Another structure of this formula, a measured one (COD 1541342) in space group C2/m, lies 67 meV per atom below the crystal. That structure has a formation energy of −0.595 eV per atom and 24.2 Å³ per atom, and is listed with 7 atoms in its primitive cell. On its own mesh of k-points, that structure's gap is zero in r²SCAN+rVV10 (a full calculation may find another magnetic order, and a gap that differs by about 1 eV).", "The magnetic order is undecided, since the lowest states are too close to rank with confidence.", "In its magnetic order, a distortion strains the crystal by up to 1.1% and shifts atoms by up to 0.05 Å, which is averaged out in the structure that is given. Before that averaging, 1/3 of V has 6 Te at 2.70 to 2.90 Å, 1/3 has 6 Te at 2.70 to 2.85 Å and 1/3 has 6 Te at 2.70 to 2.88 Å."], "on_the_method": {"known_error": "On compounds with a large volume per atom in our tests, it missed measured formation enthalpies by 0.06 eV per atom and volumes by 1.7% on average. Its competing phases and elements may have used any of our builds. Put on one zero, their energies agreed within 0.13 meV per atom in nine of ten, but about one magnetic run in fifty ended in another state."}}, "run_times": {"relaxation_and_ground_state": ["The learned potential PET-OMat, first guess at the structure, which DFT may not use (14 atoms): 11 s on 4 vCPUs (AMD EPYC).", "r²SCAN+rVV10 single point, 3 runs (14 atoms): from 14 s (144 k-points, light settings) to 19 s (54 k-points, spin-polarised) on 4 vCPUs (AMD EPYC), summing to 51 s.", "r²SCAN+rVV10 single point, 16 runs (spin-polarised): from 8 s (14 atoms, 144 k-points, light settings) to 1.7 min (28 atoms, 150 k-points) on 16 vCPUs, summing to 7.8 min.", "r²SCAN+rVV10 relaxation, 4 runs (spin-polarised): from 17 s (14 atoms, 63 k-points, 5 steps) to 2.0 min (14 atoms, 160 k-points, 6 steps) on 16 vCPUs (AMD EPYC), summing to 4.0 min.", "r²SCAN+rVV10 single point with band energies (28 atoms, 150 k-points, bands at 196 k-points, spin-polarised): 3.8 min on 16 vCPUs (AMD EPYC).", "r²SCAN+rVV10 single point with density of states (28 atoms, 36 k-points, 288-point k-mesh for the density of states, spin-polarised): 1.8 min on 16 vCPUs (AMD EPYC).", "r²SCAN+rVV10+SOC single point with density of states (28 atoms, 36 k-points, 288-point k-mesh for the density of states): 6.6 min on 16 vCPUs (AMD EPYC).", "Together these used 6.5 vCPU-hours."]}}